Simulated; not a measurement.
{"formula": "Ti2SnC", "space_group": "P6_3/mmc", "property": "relaxed structure and ground state", "method": {"name": "OFR2", "program": "VASP 6.6.1", "in_general": "The crystal is relaxed with density functional theory in VASP, a plane-wave PAW code, using OFR2, a meta-GGA functional that takes the density's Laplacian in place of the orbitals' kinetic energy, with spin. DFT starts from a learned potential's guess (PET-MAD or PET-OMat) where that lies near the starting structure, and from the starting structure too where the guess goes far. A few collinear magnetic orders are tried wherever a moment survives, and the relaxation keeps the starting symmetry unless such an order lowers it. All this is at 0 K, for perfectly ordered crystals, without zero-point energy, spin–orbit coupling, a Hubbard U or long-range dispersion forces. VASP gives the energies, forces and stresses, and our own optimiser moves the atoms and the cell, with the stress corrected for the finite cutoff. In our tests 14 of 17 magnets with up to four atoms gave a result, for 4 to 38 core-hours each, and most larger ones hadn't after three hours on 16 CPUs. Its stress missed its energy's slope by enough to move the volumes of elemental H, Mn and Fe by 4 to 5%, and its forces on Zr were noisy by up to 0.08 eV/Å. Two elements that it doesn't take here converged in it to energies that seem too low by over 0.1 eV per atom, and a compound could do the same.", "caveats": ["In our tests this functional took one or more elements, which it isn't run on, to energies that seem too low by over 0.1 eV per atom. A compound could do the same."]}, "structure": {"cell": {"a": 3.155, "c": 13.642}, "sites": [["Ti", "4f", "1/3", "2/3", 0.5815], ["Sn", "2c", "1/3", "2/3", 0.25], ["C", "2a", 0, 0, 0]], "relaxed_in": "OFR2", "starting_structure": "a calculated one from the Materials Project", "before_relaxation": {"space_group": "P6_3/mmc", "cell": {"a": 3.17, "c": 13.695}, "sites": [["Ti", "4f", "1/3", "2/3", 0.5813], ["Sn", "2c", "1/3", "2/3", 0.25], ["C", "2a", 0, 0, 0]]}}, "values": {"volume_Å3_per_atom": 14.7, "density_g_per_cm3": 6.39, "formation_energy_eV_per_atom": -0.82, "band_gap_eV": 0.0, "magnetic_order": "none"}, "notes_on_the_results": {"notes": ["Relaxed Ti₂SnC: space group P6_3/mmc, 8 atoms in the primitive cell, 14.70 Å³ per atom, 6.39 g/cm³", "Neighbours: Ti has 3 C at 2.13 Å, 9 Ti (3 at 2.87 and 6 at 3.16 Å) and 3 Sn at 2.93 Å. Sn has 6 Ti at 2.93 Å and 6 Sn at 3.16 Å [anticuboctahedron]. C has 6 Ti at 2.13 Å [CTi₆ octahedron, angles 85 to 95°].", "Formation energy: −0.820 eV per atom, from hcp Ti (space group P6_3/mmc), grey Sn (space group Fd-3m) and graphite (space group P6_3/mmc).", "Magnetism: no moments. No lower state came from starting with parallel spins.", "Band gap (OFR2): none, so it is a metal. The density of states at the Fermi level, averaged over about 0.1 eV, is 0.43 per eV per atom."]}, "run_times": {"this_calculation": ["VASP, OFR2 single point, 4 runs (8 atoms): from 2.2 min (300 k-points, light settings) to 4.4 min (507 k-points) on 4 vCPUs (AMD EPYC), summing to 12 min.", "The learned potential PET-OMat, finite-difference Hessian to precondition DFT's relaxation, 2 runs (8 atoms): 9 to 15 s each on 4 vCPUs (AMD EPYC).", "VASP, OFR2 relaxation, 2 runs (8 atoms): 3.8 min (507 k-points, 3 steps) and 5.0 min (300 k-points, 4 steps) on 16 vCPUs (AMD EPYC).", "VASP, OFR2 single point with band energies (8 atoms, 441 k-points, bands at 114 k-points): 2.9 min on 16 vCPUs (AMD EPYC).", "Together these used 4.0 vCPU-hours."]}}